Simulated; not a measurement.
{"formula": "In4AsP3", "space_group": "Amm2", "property": "surface energy and band edges", "of": {"face": "(1 0 0)", "terminations": ["In2P2, with In2AsP at 2.10 Å beneath it as cut", "In2AsP, with In2P2 at 2.10 Å beneath it as cut"]}, "method": {"name": "r²SCAN+rVV10 on a slab, with HSE06 for the band edges that are marked so", "program": "dft", "known_error": "In our tests on ten faces, ionisation energies were on average 0.4 eV off in HSE06 and 0.8 in r²SCAN, and up to 1.1 and 1.7 too low (MgO), and seven faces' affinities 0.3 and 0.4 eV off on average, and up to 0.9 and 1.2; the surface energy is untested."}, "notes": ["The cut breaks 6.0 In–P (2.56 to 2.57 Å) and 2.0 In–As (2.60 Å) bonds per nm², for the two new faces together.", "The slab's two sides differ, so its energy and stress are their means, and any pair of numbers is in the order of the terminations.", "The slab is bare and stoichiometric. A learned potential (PET-OMat) chose its cut and starting positions, from which r²SCAN+rVV10 relaxed it, with its middle held. A reconstruction may have been missed."], "caution": "The crystal's structure or ground state is in some doubt; see the notes after the results.", "values": {"mean_surface_energy_J_per_m2": 0.8, "ionisation_energy_eV": [5.28, 5.28], "electron_affinity_eV": [4.51, 4.51], "ionisation_energy_hse06_eV": [5.45, 5.44], "electron_affinity_hse06_eV": [4.34, 4.34], "mean_tensile_surface_stress_averaged_over_directions_N_per_m": 0.5, "outer_atoms_move_out_from_slab_middle_A": [{"P": 0.21, "In": {"least": -0.47, "greatest": -0.37}}, {"In": -0.47, "P": 0.16, "As": 0.38}]}, "structure": {"cell": {"a": 4.195, "b": 8.392, "c": 11.87}, "sites": [["In", "2a", 0, 0, 0], ["In", "2a", 0, 0, 0.4955], ["In", "4e", 0.5, 0.2456, 0.2438], ["As", "2b", 0.5, 0, 0.8704], ["P", "2b", 0.5, 0, 0.371], ["P", "4d", 0, 0.2493, 0.6208]], "relaxed_in": "r²SCAN+rVV10", "starting_structure": "a calculated one from the Materials Project", "slab": {"atoms": 40, "thickness_A": 21.0, "surface_cell": {"a": 7.27, "b": 7.27, "gamma": 109.5}}}, "ground_state": {"method": "r²SCAN+rVV10", "program": "dft", "energy_above_hull_meV_per_atom": 4, "magnetic_order": "none"}, "notes_on_the_results": {"notes": ["The remaining notes are on the crystal's structure and ground state.", "At its size, the gap in r²SCAN+rVV10 is typically 20 to 40% too narrow, by our tests, and can be under half the real one."]}, "run_times": {"this_property": ["The learned potential PET-OMat, first guess at the structure, which DFT may not use (8 atoms): 8 s on 4 vCPUs (AMD EPYC).", "The learned potential PET-OMat, screening and relaxations of candidate slabs, 4 runs (at most 128 atoms): from 24 s (1 face) to 4.1 min (13 faces) on 16 vCPUs, summing to 6.9 min.", "r²SCAN+rVV10 single point, 25 runs: from 15 s (16 atoms, 96 k-points) to 2.6 min (64 atoms, 49 k-points, cell with vacuum) on 16 vCPUs (AMD EPYC), summing to 22 min.", "r²SCAN+rVV10 single point, 5 runs: from 13 s (8 atoms, 144 k-points) to 36 s (24 atoms, 8 k-points, cell with vacuum) on 4 vCPUs (AMD EPYC), summing to 1.8 min.", "r²SCAN+rVV10 relaxation in a fixed cell, 8 runs (cell with vacuum): from 26 s (24 atoms, 12 k-points, 5 steps) to 58 s (40 atoms, 12 k-points, 6 steps) on 16 vCPUs (AMD EPYC), summing to 5.2 min.", "r²SCAN+rVV10 single point with band energies, 4 runs (cell with vacuum): from 53 s (40 atoms, 16 k-points, bands at 13 k-points) to 99 s (64 atoms, 16 k-points, bands at 16 k-points) on 16 vCPUs (AMD EPYC), summing to 5.1 min.", "r²SCAN+rVV10 single point with band energies, 2 runs (8 atoms, bands at 1 k-point): 10 s (105 k-points) and 11 s (96 k-points) on 4 vCPUs (AMD EPYC).", "HSE06 single point with band energies (8 atoms, 105 k-points, bands at 1 k-point): 27 s on 16 vCPUs (AMD EPYC).", "HSE06 single point, 4 runs (cell with vacuum): from 5.2 min (24 atoms, 9 k-points) to 37 min (48 atoms, 4 k-points) on 16 vCPUs (AMD EPYC), summing to 78 min.", "Together these used 31 vCPU-hours.", "These runs were for 7 cuts of its faces together."]}}